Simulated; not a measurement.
{"title": "SiH₃* + H* → SiH₂* + H₂(g), at two bonded surface atoms (Si–SiH₃ and Si–H) on otherwise H-covered Si(110)", "sort": "elimination from an adsorbed fragment", "process": "epitaxy on Si from the vapour, or its doping, pretreatment or contamination", "equation": "SiH₃* + H* → SiH₂* + H₂(g)", "surface": "H-covered Si(110): unreconstructed. Each dangling bond bears H, except at the reacting site. The site is two bonded surface atoms (Si and Si), of which the first bears SiH₃ and the second H. In the equation, * marks a group on the surface.", "series": [{"series": "elimination from an adsorbed fragment, as the face changes (reaction: SiH₃* + H* → SiH₂* + H₂(g); crystal: Si; cover of the other sites: H)", "what_changes": "the face", "here": "(110), at two bonded surface atoms (Si–SiH₃ and Si–H)"}, {"series": "elimination from an adsorbed fragment, as the reaction changes (crystal: Si; face: (110); cover of the other sites: H; site: two bonded surface atoms)", "what_changes": "the reaction", "here": "SiH₃* + H* → SiH₂* + H₂(g), at two bonded surface atoms (Si–SiH₃ and Si–H)"}, {"series": "elimination from an adsorbed fragment, as the crystal changes (reaction: SiH₃* + H* → SiH₂* + H₂(g); face: (110); cover of the other sites: H; site: two bonded surface atoms)", "what_changes": "the crystal", "here": "Si, at two bonded surface atoms (Si–SiH₃ and Si–H)"}, {"series": "elimination from an adsorbed fragment, as the site's atoms change (reaction: SiH₃* + H* → SiH₂* + H₂(g); crystal: Si; face: (110); cover of the other sites: H; site: two bonded surface atoms)", "what_changes": "the site's atoms", "here": "at two bonded surface atoms (Si–SiH₃ and Si–H)"}], "method": {"slab": "The slab has 5 atomic layers, and was built at the bulk's r²SCAN+rVV10 lattice constants. Its lowest layer is held, as is the underside's ending of H. The top's reconstruction and cover were chosen, and weren't tested against others. For this record DFT relaxed all but the 24 held atoms of the slab's 87 (Si₆₁H₂₆), in a periodic cell of 11.53 by 10.87 Å at 90° (1.25 nm²) that is 25 Å high.", "dft": "Plane-wave PAW DFT in our DFT code, with a cutoff of 510 eV (around which the plane waves fade out), a 2×2 mesh of k-points shifted from Γ by 0.5 and 0.5 of a step, Gaussian smearing of 0.02 eV and a dipole correction. Each gas is one molecule in a box, at the same cutoff. Structures were converged on r²SCAN+rVV10's own forces, to 0.03 eV/Å unless a doubt says otherwise, by our optimiser, in which a learned potential only chooses the next point. Each energy is then a single point with a search for lower electronic states, magnetic ones included. The values in HSE06-D3(BJ), rev-vdW-DF2 and RPBE are such single points on r²SCAN+rVV10's structures, and not those methods' own minima or saddles. RPBE has no dispersion term, so can put a state that dispersion binds, as it does a large adsorbed molecule, far too high.", "search": "Paths were searched with the potential PET-MAD (PET-MAD-S 1.6, learned from r²SCAN without spin), with D3(BJ) added. From 6 choices of reacting atoms it relaxed 95 poses with the bonds half made, tried to climb from 6 of them to saddles, and drove the bonds from 10 other starts, and found 7 paths, repeats included. The choices were of these sorts: the group's H leaves with the other site's H; the group's H leaves with the other site's H, and its Si atom bonds to that site. 3 of the lowest paths were then tried in DFT. The record gives one that runs downhill from the gas if there is one, and otherwise the lowest, preferring those without side reactions. Each saddle has a negative curvature in DFT, and was followed down on both sides. A lower path, or another reaction altogether, may exist.", "clusters": "A value “on a cluster” is the slab's in HSE06-D3(BJ), plus the named method's less HSE06-D3(BJ)'s on H16Si6, which is cut from each structure around the reacting atoms, with H on its 10 cut bonds. A gas is its own cluster. Those runs are our DFT code's, all-electron and scalar-relativistic, with the functionals in x2c-TZVPPall with added diffuse functions, and with no counterpoise correction. CCSD(T) is on restricted Hartree–Fock orbitals, with a frozen core and frozen natural orbitals, in x2c-TZVPPall, and MP2 adds the step to x2c-QZVPPall with diffuse functions, without extrapolating. Whatever the cluster leaves out, such as most of a molecule's binding by dispersion, stays the hybrid's. As a test of the cut, the change from r²SCAN+rVV10 to HSE06-D3(BJ) in the barrier differs by 0.10 eV between cluster and slab, or 4% of that value.", "zero_point_terms": "They are harmonic, from the vibrations of 11 atoms at and around the reacting bonds, with all the others held. Each is for r²SCAN+rVV10's own states, and needn't suit a method whose value is between others."}, "known_errors": ["This sort of step hasn't been checked against measurements. Where 17 of our saddles' energies from the gas were set against experiments, mostly for small molecules on silicon and metals, r²SCAN+rVV10 was off by 0.38 eV on average (70% of their mean size), and too low in 16. On the same structures the error was 0.30 eV (55%) in rev-vdW-DF2, 0.28 eV (51%) in RPBE.", "In 94 random steps of this kind, a second search with two to four times the tries found a path more than 0.1 eV lower, or one with no barrier, in 6, where barriers averaged 1.0 eV. Six slower ones hadn't ended, and neither search can find a mechanism that wasn't among its routes.", "On our structures, mostly of non-metals, VASP's single points repeated 133 of r²SCAN+rVV10's barriers to 0.008 eV on average (1% of their mean size), and 159 reaction energies to 0.012 eV (1%). A finer k-mesh moved such values by under 0.01 eV on average (under 1%), and by 0.17 eV at most.", "Energies are electronic ones, extrapolated to no smearing, with no zero-point, thermal or entropy terms and no spin–orbit coupling. They hold for this slab and coverage, and the slab's size wasn't varied for this case."], "doubts": ["Some of these results are doubtful; see the notes after them."], "reacting_bonds": {"site_and_mechanism": "the group's H leaves with the other site's H", "bonds_to_form": ["H85–H83"], "bonds_to_break": ["Si84–H85", "Si2–H83"]}, "outcome": "One saddle was found on the path.", "values": [{"quantity": "barrier", "definition": "The energy of the saddle less that of the surface before the step.", "eV": {"r²SCAN+rVV10": 2.65, "CCSD(T) on a cluster": null, "HSE06-D3(BJ)": 2.63, "rev-vdW-DF2": 2.39, "RPBE": 2.47, "ωB97M-V on a cluster": 3.04}, "agreement": "The slab's 3 methods with dispersion span 0.26 eV, or 10% of r²SCAN+rVV10's value.", "zero_point_term_to_add_eV": {"r²SCAN+rVV10": -0.14}}, {"quantity": "reverse barrier", "definition": "The energy of the saddle less that of the path's end.", "eV": {"r²SCAN+rVV10": 0.2, "CCSD(T) on a cluster": null, "HSE06-D3(BJ)": 0.16, "rev-vdW-DF2": 0.23, "RPBE": 0.27, "ωB97M-V on a cluster": 0.3}, "agreement": "The slab's 3 methods with dispersion span 0.07 eV, or 35% of r²SCAN+rVV10's value.", "zero_point_term_to_add_eV": {"r²SCAN+rVV10": -0.01}}, {"quantity": "reaction energy", "definition": "The energy of the products apart less that of the surface before the step. It's negative where the step releases energy. The surface after was relaxed from this path's end, and may not be in its lowest form.", "eV": {"r²SCAN+rVV10": 2.53, "CCSD(T) on a cluster": 2.84, "HSE06-D3(BJ)": 2.57, "rev-vdW-DF2": 2.23, "RPBE": 2.18, "ωB97M-V on a cluster": 2.81}, "agreement": "The slab's 3 methods with dispersion agree on the sign, and span 0.34 eV, or 13% of r²SCAN+rVV10's value. RPBE, without dispersion, has the same sign as r²SCAN+rVV10.", "zero_point_term_to_add_eV": {"r²SCAN+rVV10": -0.2}}, {"quantity": "reaction energy to the lowest product found", "definition": "The same equation's energy, to the lowest product of a separate search over sites and conformers, which a learned potential proposed and DFT relaxed. No path to that product was calculated. This case's series take this value. Its route or site, before it relaxed: the group's H leaves with the other site's H, and its Si atom bonds to that site. In it Si2 is bonded to Si14, Si84, Si5 and Si4; Si84 is bonded to H87, H86, Si5 and Si2.", "eV": {"r²SCAN+rVV10": 1.62, "HSE06-D3(BJ)": 1.71, "rev-vdW-DF2": 1.56, "RPBE": 1.38}, "agreement": "The slab's 3 methods with dispersion agree on the sign, and span 0.15 eV, or 9% of r²SCAN+rVV10's value. RPBE, without dispersion, has the same sign as r²SCAN+rVV10."}, {"quantity": "reaction energy before anything leaves", "definition": "The energy of the path's end less that of the surface before the step.", "eV": {"r²SCAN+rVV10": 2.45, "CCSD(T) on a cluster": 2.79, "HSE06-D3(BJ)": 2.47, "rev-vdW-DF2": 2.16, "RPBE": 2.2, "ωB97M-V on a cluster": 2.74}, "agreement": "The slab's 3 methods with dispersion agree on the sign, and span 0.31 eV, or 13% of r²SCAN+rVV10's value. RPBE, without dispersion, has the same sign as r²SCAN+rVV10.", "zero_point_term_to_add_eV": {"r²SCAN+rVV10": -0.13}}, {"quantity": "desorption energy of what leaves", "definition": "The energy of the products apart less that of the path's end. It includes the surface's relaxation afterwards, and no barrier to it was searched for.", "eV": {"r²SCAN+rVV10": 0.08, "CCSD(T) on a cluster": 0.06, "HSE06-D3(BJ)": 0.1, "rev-vdW-DF2": 0.07, "RPBE": -0.02, "ωB97M-V on a cluster": 0.06}, "agreement": "The slab's 3 methods with dispersion agree on the sign, and span 0.03 eV.", "zero_point_term_to_add_eV": {"r²SCAN+rVV10": -0.07}}], "rate_constants": {"about": "log₁₀ of rates in s⁻¹ over one saddle at one site, by harmonic transition-state theory. Each takes its method's energies, and r²SCAN+rVV10's quantum vibrations of the atoms that the zero-point terms cover, with those under 50 cm⁻¹ raised to that. The spread is that of the methods with dispersion. It isn't the whole error, since tunnelling, other paths, anharmonic motion and the other atoms' entropy are left out. None is given where a barrier is too low for the theory, or from a molecule that the method binds by under 3kT. They haven't been checked against measurements, and aren't rates of growth or etching.", "tables": [{"of": "From the surface before the step over the saddle.", "rates": [{"celsius": 400, "log10_per_second": {"r²SCAN+rVV10": -6.3, "HSE06-D3(BJ)": -6.1, "rev-vdW-DF2": -4.3, "RPBE": -4.9, "ωB97M-V on a cluster": -9.2}, "spread_in_decades": 4.9}, {"celsius": 600, "log10_per_second": {"r²SCAN+rVV10": -1.8, "HSE06-D3(BJ)": -1.7, "rev-vdW-DF2": -0.3, "RPBE": -0.8, "ωB97M-V on a cluster": -4.1}, "spread_in_decades": 3.8}, {"celsius": 800, "log10_per_second": {"r²SCAN+rVV10": 1.0, "HSE06-D3(BJ)": 1.1, "rev-vdW-DF2": 2.2, "RPBE": 1.8, "ωB97M-V on a cluster": -0.9}, "spread_in_decades": 3.1}, {"celsius": 1000, "log10_per_second": {"r²SCAN+rVV10": 2.9, "HSE06-D3(BJ)": 3.0, "rev-vdW-DF2": 3.9, "RPBE": 3.6, "ωB97M-V on a cluster": 1.3}, "spread_in_decades": 2.6}]}]}, "notes": ["CCSD(T) on a cluster gave no energy for the saddle. Its T₁ diagnostic of 0.030 is too large for one reference to be trusted.", "HSE06-D3(BJ)'s values, and those on a cluster that build on them, are less sure, since the program warned of the path's end and the surface after the step (dispersion reference change)."], "states": {"about": "All of these are r²SCAN+rVV10's, unless a key names another method. An atom's number is its place in the cell, and a bonded neighbour is any atom within about 1.3 times the sum of the covalent radii, which at a saddle can be a mere contact. Energies count from the surface before the step, with any arriving gas far away. An imaginary wavenumber is from DFT's curvature along a direction that the optimiser's model gave, so its size is a lower limit. Stiff vibrations are the harmonic ones above 1300 cm⁻¹, of the atoms around the reacting bonds alone. Bader's charges are left out where their basins were doubtful, and on a slab with covalent bonds between like atoms, where their signs can mislead. Löwdin's are on another scale, and are too positive by the electrons that their orbitals miss, as their mean shows. A slab's gap and edges are those of the whole thin slab at its k-points, surface states and underside included, so they aren't the material's own. Those points omit Γ, so they can overstate even the slab's gap, and serve only to compare states. Where a molecule has no bound empty level, its LUMO is a state of its box. The dipole is the whole cell's, and is positive where its positive end is on top.", "in_order": [{"state": "the surface before the step", "is": "a minimum", "energy_eV": 0.0, "lengths_Å": {"H85–H83": 5.14, "Si84–H85": 1.48, "Si2–H83": 1.5}, "stiff_vibrations_per_cm": [2126, 2144, 2148, 2196, 2202, 2244], "bonded_neighbours_Å": {"Si2": "H83 1.50, Si14 2.34, Si5 2.35, Si4 2.35", "H83": "Si2 1.50", "Si84": "H85 1.48, H86 1.49, H87 1.49, Si5 2.36", "H85": "Si84 1.48"}, "loewdin_charges_e": {"Si2": 0.15, "H83": -0.05, "Si84": 0.41, "H85": -0.07, "mean of all atoms": 0.04}, "gap_eV": {"r²SCAN+rVV10": 2.05, "HSE06-D3(BJ)": 2.49}, "band_edges_from_the_vacuum_eV": {"r²SCAN+rVV10": {"highest_filled": -5.31, "lowest_empty": -3.26}, "HSE06-D3(BJ)": {"highest_filled": -5.55, "lowest_empty": -3.06}}, "dipole_e_Å": -0.01}, {"state": "the path's start", "is": "a minimum", "energy_eV": 0.0, "lengths_Å": {"H85–H83": 3.13, "Si84–H85": 1.49, "Si2–H83": 1.49}}, {"state": "the saddle", "is": "a saddle", "energy_eV": 2.65, "lengths_Å": {"H85–H83": 0.82, "Si84–H85": 2.14, "Si2–H83": 2.24}, "angles_deg": {"Si84–H85–H83": 129, "Si2–H83–H85": 140}, "imaginary_wavenumber_per_cm": 311, "stiff_vibrations_per_cm": [1491, 2125, 2214, 2245, 3088], "bonded_neighbours_Å": {"Si2": "Si4 2.36, Si5 2.37, Si14 2.39", "H83": "H85 0.82", "Si84": "H87 1.48, H86 1.48, Si5 2.32", "H85": "H83 0.82"}, "loewdin_charges_e": {"Si2": -0.14, "H83": 0.07, "Si84": 0.43, "H85": -0.01, "mean of all atoms": 0.04}, "gap_eV": {"r²SCAN+rVV10": 1.2, "HSE06-D3(BJ)": 1.51}, "dipole_e_Å": 0.1}, {"state": "the path's end", "is": "a minimum", "energy_eV": 2.45, "lengths_Å": {"H85–H83": 0.75, "Si84–H85": 3.0, "Si2–H83": 3.02}, "stiff_vibrations_per_cm": [1453, 2120, 2207, 2230, 4300], "bonded_neighbours_Å": {"Si2": "Si4 2.36, Si14 2.40, Si5 2.41", "H83": "H85 0.75", "Si84": "H87 1.48, H86 1.48, H79 1.65, Si5 2.35", "H85": "H83 0.75"}, "loewdin_charges_e": {"Si2": -0.2, "H83": 0.04, "Si84": 0.48, "H85": 0.03, "mean of all atoms": 0.04}, "gap_eV": {"r²SCAN+rVV10": 0.71, "HSE06-D3(BJ)": 1.06}, "dipole_e_Å": 0.07, "other_bonds_since_the_reactants": "H79–Si84 formed"}, {"state": "the surface after the step", "is": "a minimum", "stiff_vibrations_per_cm": [1465, 2120, 2204, 2227], "bonded_neighbours_Å": {"Si2": "Si4 2.36, Si14 2.40, Si5 2.41", "Si84": "H87 1.48, H86 1.49, H79 1.64, Si5 2.35"}, "loewdin_charges_e": {"Si2": -0.2, "Si84": 0.49, "mean of all atoms": 0.04}, "gap_eV": {"r²SCAN+rVV10": 0.63, "HSE06-D3(BJ)": 0.99}, "band_edges_from_the_vacuum_eV": {"r²SCAN+rVV10": {"highest_filled": -4.71, "lowest_empty": -4.08}, "HSE06-D3(BJ)": {"highest_filled": -4.87, "lowest_empty": -3.89}}, "dipole_e_Å": 0.05, "other_bonds_since_the_reactants": "H79–Si84 formed"}, {"state": "the leaving gas", "is": "a molecule of H₂", "lengths_Å": {"H85–H83": 0.74}, "stiff_vibrations_per_cm": [4431], "bonded_neighbours_Å": {"H83": "H85 0.74", "H85": "H83 0.74"}, "loewdin_charges_e": {"H83": 0.04, "H85": 0.04, "mean of all atoms": 0.04}, "homo_lumo_gap_eV": {"r²SCAN+rVV10": 10.91, "HSE06-D3(BJ)": 11.48}}]}, "structures": {"about": "Positions in Å of the reacting groups and the atoms that hold them, with the vacuum along +z. The slab is periodic in its plane, so two bonded atoms may be printed a cell apart. The minima and saddles are r²SCAN+rVV10's.", "the path's start": "Si2 3.85 1.35 14.87; Si4 1.93 2.70 14.88; Si5 5.78 2.70 14.92; Si14 3.84 -0.01 12.96; H79 7.70 5.94 16.09; H83 3.85 0.47 16.07; Si84 5.91 3.55 17.11; H85 5.34 2.47 17.97; H86 7.33 3.74 17.50; H87 5.16 4.80 17.37", "the saddle": "Si2 3.93 1.34 15.12; Si4 2.01 2.69 14.90; Si5 5.80 2.75 14.77; Si14 3.85 0.08 13.09; H79 7.36 5.61 15.92; H83 4.71 1.88 17.15; Si84 6.27 4.05 16.63; H85 5.15 2.46 17.52; H86 7.44 3.72 17.48; H87 5.37 5.00 17.32", "the path's end": "Si2 3.90 1.25 15.22; Si4 2.04 2.67 14.90; Si5 5.76 2.73 14.87; Si14 3.86 0.13 13.11; H79 7.27 5.50 15.81; H83 4.98 1.96 17.96; Si84 6.44 4.26 16.52; H85 5.26 2.36 18.52; H86 7.51 3.80 17.44; H87 5.46 5.06 17.30"}, "notes_on_the_results": {"doubts": ["On this path the group's Si atom doesn't bond to the site that has lost its H. So the path's reaction energy, and any reverse barrier, are those of a form that lies well above the lowest product."]}, "run_times": ["relaxations with the learned potential PET-MAD and D3(BJ) (87 atoms): 23 s on 8 vCPUs (AMD EPYC).", "search for the step's paths with the learned potential PET-MAD and D3(BJ) (87 atoms): 1,160 s on 16 vCPUs (Intel Xeon).", "r²SCAN+rVV10 relaxation in our DFT code, with the learned potential PET-MAD choosing the steps, 3 runs (85 to 87 atoms): 49 to 79 s each on 16 vCPUs (AMD EPYC, Intel Xeon).", "r²SCAN+rVV10 single point in our DFT code, with a search for lower electronic states, 7 runs (85 to 87 atoms): 45 to 233 s each on 16 vCPUs (AMD EPYC).", "r²SCAN+rVV10 search for saddles and their ends in our DFT code, with the learned potential PET-MAD choosing the steps (87 atoms): 1,104 s on 16 vCPUs (AMD EPYC).", "r²SCAN+rVV10 relaxation of a molecule in our DFT code, with the learned potential PET-MAD choosing the steps (2 atoms): 16 s on 8 vCPUs (AMD EPYC).", "r²SCAN+rVV10 single point of a molecule in our DFT code, with a search for lower electronic states (2 atoms): 23 s on 8 vCPUs (AMD EPYC).", "rev-vdW-DF2 single point of a molecule in our DFT code, with a search for lower electronic states (2 atoms): 17 s on 8 vCPUs (AMD EPYC).", "RPBE single point of a molecule in our DFT code, with a search for lower electronic states (2 atoms): 10 s on 8 vCPUs (AMD EPYC).", "HSE06-D3(BJ) single point of a molecule in our DFT code, with a search for lower electronic states (2 atoms): 11 s on 8 vCPUs (Intel Xeon).", "rev-vdW-DF2 single point in our DFT code, with a search for lower electronic states, 2 runs (85 to 87 atoms): 33 to 40 s each on 16 vCPUs (AMD EPYC).", "RPBE single point in our DFT code, with a search for lower electronic states, 2 runs (85 to 87 atoms): 26 to 31 s each on 16 vCPUs (AMD EPYC).", "HSE06-D3(BJ) single point in our DFT code, with a search for lower electronic states (87 atoms): 14 s on one H200.", "rev-vdW-DF2 single points on 3 structures in our DFT code, with a search for lower electronic states (87 atoms): 193 s on 16 vCPUs (AMD EPYC).", "RPBE single points on 3 structures in our DFT code, with a search for lower electronic states (87 atoms): 142 s on 16 vCPUs (AMD EPYC).", "HSE06-D3(BJ) single points on 3 structures in our DFT code, with a search for lower electronic states (87 atoms): 37 s on one H200.", "r²SCAN+rVV10 force constants by finite differences in our DFT code, 4 runs (85 to 87 atoms): 296 to 860 s each on 16 vCPUs (AMD EPYC, Intel Xeon).", "r²SCAN+rVV10 force constants by finite differences in our DFT code (2 atoms): 42 s on 8 vCPUs (AMD EPYC).", "search for the lowest product with the learned potential PET-MAD and D3(BJ) (87 atoms): 258 s on 16 vCPUs (AMD EPYC).", "HSE06-D3(BJ) single point in our DFT code, with a search for lower electronic states (85 atoms): 662 s on 16 vCPUs (Intel Xeon).", "ωB97M-V single point in our DFT code, with a search for lower electronic states (85 atoms): 1,291 s on 16 vCPUs (AMD EPYC).", "single points of a molecule or a capped cluster in HSE06-D3(BJ), ωB97M-V, r²SCAN+rVV10, in a triple-zeta basis, in our DFT code, 5 runs (2 to 22 atoms): 7 to 25 s each on 8 vCPUs (AMD EPYC, Intel Xeon).", "CCSD(T) of a molecule or a capped cluster in a triple-zeta basis, with MP2 in a quadruple-zeta one, in our DFT code, 4 runs (20 to 22 atoms): 86 to 140 s each on 16 vCPUs (AMD EPYC, Intel Xeon).", "CCSD(T) of a molecule or a capped cluster in a triple-zeta basis, with MP2 in a quadruple-zeta one, in our DFT code (2 atoms): 5 s on 8 vCPUs (AMD EPYC)."]}